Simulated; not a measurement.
{"formula": "NbV2Si6", "space_group": "C222", "property": "plasma frequency and Fermi velocity", "method": {"name": "r²SCAN", "program": "The DFT code and BoltzTraP2 26.3.1", "known_error": "In our tests on 28 metals, its plasma frequencies missed the measured ones by 13% in the median and were mostly too high, most of all in the magnets Fe and FeSn, at 1.7 and 2.6 times the measured."}, "notes": ["BoltzTraP2 interpolated the bands from 285 irreducible k-points. The sums over the Fermi surface are at 300 K, without spin–orbit coupling. The plasma frequency is Drude's, unscreened. All electrons are taken to have one mean free path λ, which isn't calculated. Correlations that make electrons heavier are left out."], "values": {"plasma_frequency_eV": 2.95, "rms_fermi_velocity_1e5_m_per_s": 3.02, "resistivity_times_mean_free_path_1e-16_ohm_m2": 19.1, "lowest_plasma_frequency_eV": 2.55, "highest_plasma_frequency_eV": 3.58, "resistivity_times_mean_free_path_along_best_axis_1e-16_ohm_m2": 18.3, "resistivity_times_mean_free_path_along_worst_axis_1e-16_ohm_m2": 20.3}, "structure": {"cell": {"a": 4.655, "b": 7.988, "c": 6.412}, "sites": [["Nb", "2a", 0, 0, 0], ["V", "4k", 0.25, 0.25, 0.6679], ["Si", "4g", 0, 0.3382, 0], ["Si", "8l", 0.2377, 0.4164, 0.3397]], "relaxed_in": "r²SCAN", "starting_structure": "a calculated one from the Alexandria database"}, "ground_state": {"method": "r²SCAN", "program": "dft", "energy_above_hull_meV_per_atom": 28, "magnetic_order": "none"}, "notes_on_the_results": {"notes": ["The plasma frequency is 3.58 eV along c, 2.62 along a and 2.55 along b, with a root mean square of 2.95. On their own k-mesh, these sums have 0.49 states per eV and atom at the Fermi level.", "The resistivity times λ is 18.3 × 10⁻¹⁶ Ω m² along c, 18.7 along a and 20.3 along b, with a harmonic mean of 19.1."]}, "run_times": {"this_property": ["r²SCAN single point with band energies (9 atoms, 360 k-points, bands at 117 k-points): 20 s on 4 vCPUs (AMD EPYC).", "r²SCAN single point with band energies, 2 runs (9 atoms, 360 k-points): 9 s (bands at 285 k-points) and 9 s (bands at 320 k-points) on 16 vCPUs (AMD EPYC).", "BoltzTraP2, band interpolation and Boltzmann transport, 2 runs (9 atoms, 4 bands): 5 s (117 irreducible k-points) and 7 s (285 irreducible k-points) on 4 vCPUs (Intel Xeon).", "Together these used 6.9 vCPU-minutes."]}}